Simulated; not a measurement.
{"formula": "BaCu2SiSeS3", "space_group": "P1", "property": "spin–orbit splittings at the band edges", "method": {"name": "r²SCAN with spin–orbit coupling", "program": "dft", "known_error": "In our tests on 11 semiconductors with no atom heavier than tellurium, r²SCAN's split-off energies were typically 5% under the measured ones (in Carrier and Wei, arXiv:cond-mat/0403409), while its gaps are usually too narrow, and its spin splittings have had only one test against measurement (Sakano et al., arXiv:1205.3005)."}, "notes": ["The bands, and so the gap, were made self-consistent with spin–orbit coupling, with no atom moved.", "Coordinates of k are in the reciprocal axes of the conventional cell.", "The remaining notes are on the crystal's structure and ground state.", "r²SCAN puts Cu's and Ag's filled d levels too high, so such a compound's gap is typically 0.6 to 1.1 eV too narrow, and can close."], "caution": "The crystal's structure or ground state is in some doubt; see the notes after the results.", "structure": {"cell": {"a": 6.054, "b": 6.127, "c": 6.465, "alpha": 62.36, "beta": 80.13, "gamma": 60.09}, "sites": [["Ba", "1a", 0, 0, 0], ["Cu", "1a", 0.2113, 0.6539, 0.5994], ["Cu", "1a", 0.763, 0.4903, 0.3891], ["Si", "1a", 0.4966, 0.017, 0.4874], ["Se", "1a", 0.5123, 0.6314, 0.8092], ["S", "1a", 0.1663, 0.3917, 0.4798], ["S", "1a", 0.4911, 0.9528, 0.1918], ["S", "1a", 0.8251, 0.0584, 0.5011]], "relaxed_in": "r²SCAN", "starting_structure": "a calculated one from the Open Quantum Materials Database"}, "values": {"r²SCAN_gap_without_the_coupling_eV": 1.85, "r²SCAN_gap_with_the_coupling_eV": 1.85, "valence_top_at": "zone-boundary point k = (0.5, 0, −0.5)", "conduction_bottom_at": "Γ", "valence_spin_splitting_meV": 0, "valence_spin_splitting_coefficient_α_eV_Å": "under 0.05", "conduction_spin_splitting_meV": 0, "conduction_spin_splitting_coefficient_α_eV_Å": "under 0.05"}, "ground_state": {"method": "r²SCAN", "program": "dft", "energy_above_hull_meV_per_atom": 36, "magnetic_order": "none"}, "notes_on_the_results": {"notes": ["Without the coupling, neither edge is a threefold level that lies clear of the other bands, so no split-off energy is given.", "Spins at the valence edge: the band's two branches lie within 1 meV of each other. Near the zone-boundary point k = (0.5, 0, −0.5) they have no splitting that is linear in k, or one with a coefficient under 0.05 eV Å. The fit gives about 0.034, which is too small to be resolved here.", "Spins at the conduction edge: the band's two branches lie within 1 meV of each other. Near Γ they have no splitting that is linear in k, or one with a coefficient under 0.05 eV Å. The fit gives about 0.014, which is too small to be resolved here.", "The remaining notes are on the crystal's structure and ground state.", "The crystal's relaxation moved far from the starting structure."]}, "run_times": {"this_property": ["r²SCAN+SOC single point with band energies (8 atoms, 4×4×4 k-mesh, with a search for the band edges over many further k-points): 41 s on 16 vCPUs (AMD EPYC)."]}}